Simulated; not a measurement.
{"formula": "Cs4SrSn3Se9", "space_group": "R3", "property": "piezoelectric response", "method": {"name": "r²SCAN+rVV10, from the Berry phases and stresses of strained cells, the Born charges and the vibrations at Γ, at 0 K, with the response to a field in r²SCAN", "program": "dft", "known_error": "In our tests of r²SCAN on three crystals like wurtzite, d₃₃ was 2 to 20% from the measured one, and a soft crystal's coefficients, or those whose electrons' and atoms' parts largely cancel, can be much further off."}, "notes": ["The coefficients are the independent ones of one domain, in Voigt's notation, with x along a and y in the plane of a and b. e is for a held strain, and d for a free crystal. Both change sign in the inverted crystal.", "The values leave out spin–orbit coupling.", "The remaining notes are on the crystal's structure and ground state.", "The gap in r²SCAN+rVV10 is typically 20 to 30% too narrow, by our tests."], "structure": {"cell": {"a": 14.534, "c": 9.732}, "sites": [["Cs", "3a", 0, 0, 0], ["Cs", "9b", 0.0043, 0.5614, 0.3191], ["Sr", "3a", 0, 0, 0.4622], ["Sn", "9b", 0.0149, 0.4426, 0.9172], ["Se", "9b", 0.0268, 0.4331, 0.6545], ["Se", "9b", 0.0312, 0.8372, 0.2918], ["Se", "9b", 0.1719, 0.0545, 0.6874]], "relaxed_in": "r²SCAN+rVV10", "starting_structure": "a measured one from the Crystallography Open Database"}, "values": {"largest_longitudinal_e_C_per_m2": 0.1, "largest_longitudinal_d_pC_per_N": 3.6, "largest_shear_d_pC_per_N": 7.1, "size_of_hydrostatic_d_pC_per_N": 4.0, "largest_longitudinal_g_mV_m_per_N": 45.3, "largest_thickness_coupling_k2_percent": 0.4, "largest_shear_thickness_coupling_k2_percent": 0.4, "largest_clamped_film_e31f_C_per_m2": 0.11, "largest_harvesting_figure_GPa": 0.15, "e_C_per_m2": {"e11": -0.05, "e14": -0.03, "e15": 0.02, "e22": 0.05, "e31": 0.07, "e33": 0.1}, "d_pC_per_N": {"d11": -2.6, "d14": -2.9, "d15": 0.8, "d22": 2.2, "d31": 1.2, "d33": 1.5}, "elastic_constants_GPa": {"C11": 32.4, "C12": 11.4, "C13": 13.6, "C33": 42.8, "C44": 11.0, "C14": -1.1, "C15": -1.3}}, "ground_state": {"method": "r²SCAN+rVV10", "program": "dft", "energy_above_hull_meV_per_atom": 0, "magnetic_order": "none"}, "notes_on_the_results": {"notes": ["The longitudinal e is largest in size along (x, y, z) = (0.22, 0.80, 0.55), at +0.10 C/m². Of that, −0.17 comes from the electrons with the atoms held, and +0.27 from the atoms' shifts.", "A plate's most nearly longitudinal thickness vibration has a coupling k² of up to 0.4%, with the plate's normal along (x, y, z) = (0.22, 0.85, 0.47). Along it, the static permittivity with the cell held is 8.9, and the stiffness against stretching is 36 GPa. A shear thickness vibration's k² is up to 0.4%, with the normal along (x, y, z) = (−0.17, 0.85, 0.50). Its motion is along (x, y, z) = (0.96, 0.23, −0.18), with an e of 0.06 C/m² in size and a stiffness at zero field of 10.3 GPa. The static permittivity along that normal is 8.9.", "In a film that its substrate holds in the plane, the transverse coefficient e₃₁,f, which is the charge on its faces for a stretch in the plane, is up to 0.11 C/m² in size, with the film's normal along (x, y, z) = (0.94, 0.30, 0.14). With that normal, e₃₁,f is +0.11 C/m² for a stretch along (x, y, z) = (−0.23, 0.90, −0.37), against +0.01 for one across that. Of the +0.11, −0.17 comes from the electrons with the atoms held, and +0.28 from the atoms' shifts. The harvesting figure e₃₁,f²/ε is up to 0.15 GPa, with the normal along (x, y, z) = (0.94, 0.30, 0.14), where the film's relative permittivity is 8.9.", "In size, the largest longitudinal d is 3.6 pC/N, along (x, y, z) = (0.28, 0.94, 0.20). The largest voltage coefficient g of a plate with electrodes on its faces, which is d over the free crystal's permittivity, both along its normal, is 45.3 mV m/N, along (x, y, z) = (0.28, 0.94, 0.20). The largest shear coefficient of any cut is 7.1 pC/N in size, with the field along (x, y, z) = (−0.69, −0.69, 0.20), and the shear in a plane that contains the field. The hydrostatic coefficient, which is the polarisation that an equal pressure on all sides gives, is 4.0 pC/N in size. For a field along the polar axis, in whichever sense gives the larger result, the least of the three principal strain coefficients is 1.2 pC/N, so the crystal swells in every direction."]}, "run_times": {"this_property": ["r²SCAN+rVV10 finite-difference Γ-point phonons with their ground state (17 atoms, 3×3×3 k-mesh): 6.5 min on 16 vCPUs (Intel Xeon).", "r²SCAN DFPT permittivity and Born charges with their ground state (17 atoms, 3×3×3 k-mesh, further k-points of its own for the field's response): 53 s on 16 vCPUs (Intel Xeon).", "r²SCAN+rVV10 single point with Berry-phase polarisation (17 atoms, 3×3×3 k-mesh): 41 s on 4 vCPUs (Intel Xeon).", "r²SCAN+rVV10 single point with Berry-phase polarisation, 4 runs (17 atoms, 3×3×3 k-mesh): 25 to 29 s each on 16 vCPUs, summing to 1.8 min.", "Together these used 2.5 vCPU-hours."]}}